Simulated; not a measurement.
{"formula": "InAl7N8", "space_group": "Cm", "property": "core-level binding energy in X-ray photoemission", "of": {"line": "In 3d5/2"}, "method": {"name": "HSE06 without the valence electrons' spin–orbit coupling, with a core electron taken out of one atom in a supercell of 64 atoms, and the valence electrons relaxed (ΔSCF)", "program": "dft", "known_error": "In our tests without moments, this calculation in HSE06 put 15 measured lines of elements past Ti too low by 0.4 to 2.8 eV, so only differences between one element's crystals should be set against measurements."}, "notes": ["The hole leaves the supercell charged. The DFT code adds 0.52 eV for its periodic images, with the electrons' permittivity of 4.4 to 4.6 that it gives in r²SCAN.", "Counted from the valence band's top, an energy tells as much of that top as of the atom's charge, and a spectrum that is counted from the Fermi level would lie higher.", "The energies are the calculation's own, with no measured line to set their scale. In the supercell, the DFT code's search for a lower state of the electrons was off. Satellites, vibrations and surfaces are left out.", "The remaining notes are on the crystal's structure and ground state.", "The gap in r²SCAN is typically 20 to 30% too narrow, by our tests."], "structure": {"cell": {"a": 10.17, "b": 6.314, "c": 7.463, "beta": 132.77}, "sites": [["In", "2a", 0, 0, 0], ["Al", "2a", 0.0872, 0, 0.6678], ["Al", "2a", 0.5007, 0, 0.0077], ["Al", "2a", 0.5767, 0, 0.6676], ["Al", "4b", 0.2497, 0.2528, 0.5039], ["Al", "4b", 0.3372, 0.2498, 0.1753], ["N", "2a", 0.2086, 0, 0.0022], ["N", "2a", 0.277, 0, 0.6696], ["N", "2a", 0.6919, 0, 0.0059], ["N", "2a", 0.7505, 0, 0.6437], ["N", "4b", 0.0273, 0.2674, 0.1858], ["N", "4b", 0.4389, 0.2528, 0.5055]], "relaxed_in": "r²SCAN", "starting_structure": "an ordered model of a disordered alloy, made by putting other elements into a structure from the Materials Project or the Crystallography Open Database and relaxing it with the learned potential PET-OMat"}, "values": {"binding_energy_from_the_valence_band_top_eV": 439.53, "counted_from": "the valence band's top"}, "ground_state": {"method": "r²SCAN", "program": "dft", "energy_above_hull_meV_per_atom": 46, "magnetic_order": "none"}, "notes_on_the_results": {"notes": ["The same calculation in plain r²SCAN gives 442.46 eV. Part of that difference is the core's own, and alike in all of the element's crystals."]}, "run_times": {"this_property": ["HSE06 single point (16 atoms, 32 k-points): 19 s on 16 vCPUs (AMD EPYC).", "r²SCAN DFPT permittivity and Born charges with their ground state (16 atoms, 63 k-points, further k-points of its own for the field's response): 12 s on 16 vCPUs (AMD EPYC).", "pydefect, image-charge correction: 2 s on 4 vCPUs (AMD EPYC).", "HSE06 ΔSCF core-level binding energy from a ground state and a spin-polarised core-hole run (64 atoms, 8 k-points): 9.2 min on 16 vCPUs (AMD EPYC).", "r²SCAN single point (16 atoms, 32 k-points): 6 s on 4 vCPUs (AMD EPYC).", "r²SCAN ΔSCF core-level binding energy from a ground state and a spin-polarised core-hole run (64 atoms, 8 k-points): 34 s on 16 vCPUs (AMD EPYC).", "Together these used 2.8 vCPU-hours."]}}